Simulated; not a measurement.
{"formula": "PuTeO5", "space_group": "Pbcm", "property": "electric field gradients and quadrupole couplings", "method": {"name": "r²SCAN+rVV10", "program": "dft", "known_error": "In our tests on 74 crystals, none a known magnet or with a U, 83 quadrupole couplings lay typically 10% from the measured ones, but small ones can be far off, and in four salts with nearly degenerate d orbitals Fe's Mössbauer splittings were mostly 1.6 to 3 times too large."}, "notes": ["The gradients are for atoms at rest. Vzz is the tensor's principal value of largest size. A coupling is the size of eQVzz/h, for the isotope's tabulated quadrupole moment Q (Stone, IAEA, INDC(NDS)-0833, 2021). A site's number counts its element's sites in the structure's order.", "Spin–orbit coupling is left out, which can move the gradients at and beside Pu and Te. In our tests it moved some heavy elements' by next to nothing, and Bi's in Bi₂Se₃ by over half.", "The gradients are those of the magnetic state, whose order, uneven filling of the orbitals or slight distortion can give a site a gradient or an asymmetry that the structure's symmetry forbids. Where it makes a site's atoms differ, the largest is given. An NQR line leaves out the hyperfine field of that order, which would split it.", "The remaining notes are on the crystal's structure and ground state.", "A partly filled 5f shell has several states in r²SCAN, and a calculation can end in one that is up to 0.1 eV per atom above the lowest, with another gap and another ranking of the magnetic orders.", "r²SCAN puts the filled 5f levels of plutonium too high and the empty ones too low, so the real gap may be much wider than r²SCAN's, as it was by 1.5 to 2 eV in our tests of three dioxides.", "r²SCAN+rVV10 can choose the wrong magnetic order, or give one to a crystal that really has none."], "caution": "The crystal's structure or ground state is in some doubt; see the notes after the results.", "structure": {"cell": {"a": 5.292, "b": 10.077, "c": 7.802}, "sites": [["Pu", "4d", 0.0306, 0.0107, 0.25], ["Te", "4c", 0.3708, 0.25, 0], ["O", "4d", 0.2383, 0.6117, 0.25], ["O", "4d", 0.2662, 0.2173, 0.25], ["O", "4d", 0.3054, 0.9112, 0.25], ["O", "8e", 0.1555, 0.1001, 0.5197]], "relaxed_in": "r²SCAN+rVV10", "starting_structure": "a guess, made by putting other elements into another crystal's structure, and relaxing or resizing it with learned potentials"}, "values": {"sites": {"Pu": {"Vzz_1e21_V_per_m2": null}, "Te": {"Vzz_1e21_V_per_m2": -46.8, "asymmetry": 0.26}, "O1": {"Vzz_1e21_V_per_m2": 3.1, "asymmetry": 0.01, "Vzz_axis": "towards a neighbouring Pu", "isotope": "17O", "quadrupole_coupling_size_MHz": 1.92, "highest_NQR_line_MHz": 0.576}, "O2": {"Vzz_1e21_V_per_m2": 9.67, "asymmetry": 0.75, "Vzz_axis": "along c", "isotope": "17O", "quadrupole_coupling_size_MHz": 5.98, "highest_NQR_line_MHz": 1.65}, "O3": {"Vzz_1e21_V_per_m2": 3.15, "asymmetry": 0.13, "Vzz_axis": "towards a neighbouring Pu", "isotope": "17O", "quadrupole_coupling_size_MHz": 1.95, "highest_NQR_line_MHz": 0.583}, "O4": {"Vzz_1e21_V_per_m2": 10.1, "asymmetry": 0.29, "Vzz_axis": "towards a neighbouring Te", "isotope": "17O", "quadrupole_coupling_size_MHz": 6.24, "highest_NQR_line_MHz": 1.84}}}, "ground_state": {"method": "r²SCAN+rVV10", "program": "dft", "energy_above_hull_meV_per_atom": 42, "magnetic_order": "ferromagnetic"}, "notes_on_the_results": {"notes": ["In 10²¹ V/m², Vzz comes out as +134 (asymmetry 0.21) at Pu. That isn't given as a value, since the f shell may be partly filled, and this calculation can't be relied on for which of its orbitals are filled.", "By Löwdin's projections, O2's p orbital along the axis of Vzz holds 1.50 electrons, and the two across it 1.76 each on average; O3's p orbital along the axis of Vzz holds 1.45 electrons, and the two across it 1.52 each on average; O4's p orbital along the axis of Vzz holds 1.46 electrons, and the two across it 1.73 each on average. These counts move charge from anions to cations, so they compare only between sites with like neighbours, and to about 0.03 electron. In our tests such counts followed large changes of a gradient, but not always those of about 10%.", "The remaining notes are on the crystal's structure and ground state.", "The ground state's moments on plutonium are the spins alone, without the orbital moments that spin–orbit coupling brings. The real moments on plutonium, and their order, may be quite different, or they may vanish."]}, "run_times": {"this_property": ["r²SCAN+rVV10 single point with electric field gradients (28 atoms, 96 k-points, spin-polarised): 1.7 min on 16 vCPUs (Intel Xeon).", "r²SCAN+rVV10 single point (28 atoms, 96 k-points, spin-polarised): 74 s on 16 vCPUs (Intel Xeon).", "Together these used 47 vCPU-minutes."]}}